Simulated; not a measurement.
{"fragment": "SiH2CH3", "formula": "SiCH5", "covered_by": "CH3*, 14 in the cell, or 8.8 a nm²", "face": "MnP-type RhSi(011)", "about": "Part of a network of reactions for the thermal atomic layer deposition of RhSi on itself. The slab was cut from the crystal at rev-vdW-DF2's lattice (a = 5.570, b = 3.107, c = 6.393 Å), and is 7.0 Å thick, with its lowest 50% of atoms held and Si outermost. In rev-vdW-DF2 it had the lowest surface energy of 38 endings of 9 low-index faces that aren't polar, each in its smallest cell, at chemical potentials midway between those of the film's equilibria with its two neighbouring solids. In rev-vdW-DF2's tests of this slab with Cl, CO and an adatom, a finer k-mesh than the energies' moved an energy of adsorption by up to 0.02 eV (1.2%), and more held layers by 0.05 eV (3.8%), where the percentages are of those energies' mean size. The film is taken to be this form of the crystal, though it may grow in another, or be amorphous.", "method": "Plane-wave PAW DFT in our DFT code. rev-vdW-DF2 made the structures and vibrations, from starts that learned potentials proposed, and r²SCAN+rVV10, optB88-vdW and RPBE are single points on those structures. optB88-vdW is close kin to rev-vdW-DF2, so their agreement shows little. RPBE has no dispersion, so it binds large fragments too weakly, to the slab and to each other. A star marks what is adsorbed. Energies are electronic, with no zero-point energy unless they say so. PET-MAD ran with D3 dispersion. The slab is Rh48Si48, with its lowest 48 atoms held, in a cell of 1.58 nm² by 25 Å, with a dipole correction. Its k-mesh is 2×2 shifted for structures and 2×2 shifted for energies, which are extrapolated from a Gaussian smearing of 0.2 eV. Each energy had a search for lower electronic states. rev-vdW-DF2's also tested for a magnet, and the other methods have spin only where it found one. In a bond or a structure the slab's atoms are marked (s) and the layer's (l), and z is from the slab's highest atom under the layer alone. Atoms count as bonded within 1.22 times the sum of their covalent radii plus 0.1 Å, and hollows of different stacking aren't told apart. Wavenumbers are with the slab held still, so by the reduced mass the stretch of a bond to one of its atoms is too low, by up to about half where that atom is much the lighter. The layer is held still too, so the stretch of a heavy atom's bond to one of its light atoms can be several times too low. The layer's copies are spectators, and whatever the equation names is added to them. Every structure has that same count, which stay whole on the slab but are arranged anew, and its energy is taken against the layer alone, as its own search arranged it, which needn't be the lowest way. What is added can squeeze the spectators into the rest of a small cell, which can cost more than on a wide face at this coverage. Only a metal atom that is added, bare or in a complex, may bond to spectators, and not if one of its ligands is their like. Any other bond to one counts as another species, and so as another step. Whether such a layer would form, or last at a process's temperature, isn't tested here.", "the_layer_alone_in_rev-vdW-DF2": {"copies_by_their_bonds": {"C to 1 Si": 8, "C to 1 Rh": 4, "C to 2 Rh; H to 1 Rh": 1, "C to 2 Rh": 1}}, "known_errors": ["Against 9 binding energies of H, O and small molecules on Ru, Rh and Ir, derived from measurements, the mean absolute error was 0.33 eV (29% of the mean size) in rev-vdW-DF2, 0.49 (43%) in r²SCAN+rVV10, 0.33 (29%) in optB88-vdW and 0.29 (25%) in RPBE. In rev-vdW-DF2, all of them were too strong. RPBE's error is mostly that of NH₃ and two alkanes, which it binds too weakly or not at all. In rev-vdW-DF2, 7 differences between them of over 0.2 eV (0.61 on average) were 25% off, and 100% had the right sign. So rev-vdW-DF2 missed our pass mark (0.2 eV and 25%, with differences under 50% off and 85% right in sign). Trends between faces are barely tested. No measured case had a halogen, a precursor or a large ligand, or was on Mo or a compound.", "That check is of clean faces. Among spectators only two values were checked, water's binding among O on Ru and CO's barrier to burning among O on Rh (with 0.44 of a layer, against the measured 0.5), and the mean absolute error was 0.18 eV (20% of the mean size) in rev-vdW-DF2, 0.33 (37%) in r²SCAN+rVV10, 0.18 (21%) in optB88-vdW and 0.27 (30%) in RPBE. These are too few for a pass.", "A lower arrangement may exist. A fragment that is no step's reactant has seldom had such a start.", "Of 161 random states and tops on covered faces, a search twice as long from another seed found one lower by over 0.1 eV for 29 (18%), by 1.12 eV at most, and only a higher one for 25. It found one for 1 of the 2 that had none.", "In 14 random cases with no spin in the narrower cells, VASP's r²SCAN+rVV10 gave the saddles' heights over their two ends within 0.008 eV of this program's on average (1.0% of their mean size), and 0.04 eV at worst."], "search": "The learned potential PET-MAD relaxed 64 starts, and then 32 changes to the lowest. Some were set aside, as a spectator rose out of contact with the slab (10 starts); it bonded to a spectator (1 start); it broke up (1 start). Another learned potential relaxed the lowest again. DFT relaxed 5 of the proposed structures.", "reaction": "CH4(g) + SiH4(g) → SiH2CH3* + 1.5 H2(g)", "its_energy_eV": {"covered": {"rev-vdW-DF2": -0.11, "r²SCAN+rVV10": -0.22, "optB88-vdW": 0.06, "RPBE": 1.33, "range": "1.55 eV, 360% of their mean size (0.28 eV without RPBE)", "signs": "differ"}, "clean": {"rev-vdW-DF2": -1.03, "r²SCAN+rVV10": -1.14, "optB88-vdW": -0.93, "RPBE": -0.24}}, "rise_from_the_clean_face_eV": {"rev-vdW-DF2": 0.92, "r²SCAN+rVV10": 0.91, "optB88-vdW": 0.99, "RPBE": 1.57, "range": "0.66 eV, 60% of their mean size (0.08 eV without RPBE)", "signs": "agree"}, "in_rev-vdW-DF2": {"bonded": "Si to 2 Rh and 1 Si; H to 1 Rh", "bonded_on_the_clean_face": "Si to 2 Rh; H to 1 Rh", "bonds_to_the_slab_Å": {"Si5–Rh(s)": [2.4, 2.46], "Si5–Si(s)": [2.87], "H6–Rh(s)": [1.69]}, "own_bonds_Å": {"C1–H2": 1.1, "C1–H3": 1.1, "C1–H4": 1.1, "C1–Si5": 1.9, "Si5–H6": 1.67, "Si5–H7": 1.5}, "bader_charge_e": 0.23, "bader_charges_e": {"C1": -0.68, "H2": 0.01, "H3": 0.01, "H4": 0.01, "Si5": 1.95, "H6": -0.42, "H7": -0.66}, "work_function_eV": {"the_layer_alone": 4.26, "with_it": 4.14}, "wavenumbers_cm-1": "132 194 209 265 275 300 490 646 669 757 819 892 1227 1250 1403 1415 1669 2056 2950 3027 3052", "to_the_nearest_spectators_Å": ["H2–H(l) 2.15", "H2–H(l) 2.27", "H6–C(l) 2.46"], "structure_Å": "C1 0.00 0.00 2.72; H2 0.57 0.93 2.60; H3 -0.92 0.22 3.29; H4 0.61 -0.69 3.32; Si5 -0.53 -0.78 1.07; H6 -1.97 0.06 0.96; H7 -1.26 -2.03 1.48; Rh(s) 0.76 -0.86 -0.95; Rh(s) -1.85 0.26 -0.72; Si(s) 0.61 -3.21 0.05; H(l) -0.97 2.42 2.51; H(l) 1.72 2.05 0.99; C(l) -4.20 -0.36 1.93"}, "run_times": ["a search for a fragment's layers with the learned potential PET-MAD (176 atoms): 6,219 s on 16 vCPUs (AMD EPYC).", "anneals by molecular dynamics, and relaxations with a learned potential, and not DFT (152 atoms): 90 s on one shared H100.", "relaxations with a learned potential, and not DFT, 2 runs (152 to 159 atoms): 1 s each on one shared H100.", "rev-vdW-DF2 relaxation of a slab in our DFT code, 10 runs (152 to 159 atoms): 155 to 415 s each on 16 vCPUs (AMD EPYC, Intel Xeon).", "rev-vdW-DF2 single point on a slab in our DFT code, with a search for lower electronic states, 6 runs (152 to 159 atoms): 41 to 1,035 s each on 16 vCPUs (AMD EPYC, Intel Xeon).", "a search for a fragment's poses with the learned potential PET-MAD (103 atoms): 192 s on 16 vCPUs (AMD EPYC).", "a search for a fragment's poses among spectators with the learned potential PET-MAD (159 atoms): 729 s on 16 vCPUs (Intel Xeon).", "r²SCAN+rVV10 single point on a slab in our DFT code, with a search for lower electronic states, 3 runs (152 to 159 atoms): 148 to 297 s each on 16 vCPUs (AMD EPYC, Intel Xeon).", "optB88-vdW single point on a slab in our DFT code, with a search for lower electronic states, 3 runs (152 to 159 atoms): 95 to 146 s each on 16 vCPUs (Intel Xeon).", "RPBE single point on a slab in our DFT code, with a search for lower electronic states, 3 runs (152 to 159 atoms): 28 to 48 s each on 16 vCPUs (AMD EPYC, Intel Xeon).", "rev-vdW-DF2 force constants of an adsorbate by finite differences in our DFT code, 2 runs (159 atoms): 771 to 792 s each on 16 vCPUs (Intel Xeon)."]}